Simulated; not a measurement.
{"formula": "Rh2Pt3", "space_group": "I4/mmm", "property": "magnetic ground state among collinear orders", "method": {"name": "r²SCAN", "program": "dft", "known_error": "On metals with no moment on V to Ni or in an f shell in our tests, it told rightly whether a magnet has a net moment or is an antiferromagnet in 4 of 7, gave moments to 7 of 18 that have no magnetic order, and made weak magnets' moments several times too large. Its competing phases and elements may have used any of our builds. Put on one zero, their energies agreed within 0.13 meV per atom in nine of ten, but about one magnetic run in fifty ended in another state."}, "notes": ["The moments are spins alone, and a site's is that within a sphere whose radius is about 0.4 of its atom's shortest bond.", "A label such as Pt2 counts that element's sites, in the structure's order.", "The values with spin–orbit coupling rest on a further run, with no atom moved and the spins started along c. All the others leave it out.", "The magnetic orders were compared without spin–orbit coupling, which is strong on Rh, and can change which is lowest.", "r²SCAN can give a metal moments that are too large, or that the real one lacks, and can choose the wrong order."], "caution": "Some of these results are doubtful; see the notes after them.", "structure": {"cell": {"a": 2.744, "c": 19.56}, "sites": [["Rh", "4e", 0, 0, 0.4009], ["Pt", "2a", 0, 0, 0], ["Pt", "4e", 0, 0, 0.1976]], "relaxed_in": "r²SCAN", "starting_structure": "a calculated one from the Alexandria database"}, "values": {"magnetic_order": "antiferromagnetic", "kind_of_order_is_decided_in_this_method": true, "net_moment_μB_per_formula_unit": 0.0, "site_moments_μB": {"Rh": [0.74, -0.74], "Pt2": [0.19, -0.19]}, "with_spin_orbit": {"sizes_of_spin_moments_μB": {"Rh": 0.52, "Pt": {"from": 0.0, "to": 0.13}}}, "without_it_on_the_same_k_points": {"sizes_of_spin_moments_μB": {"Rh": 0.66, "Pt": {"from": 0.0, "to": 0.17}}}, "list_of_orders": [{"order": "the ground state's order (spins opposed in all of the Pt2–Pt2 pairs at 2.83 Å, none of the Rh–Rh pairs at 3.89 Å and all at 3.91 Å)", "energy_meV_per_magnetic_atom": -7.5}, {"order": "spins opposed in all of the Pt2–Pt2 pairs at 2.83 Å, none of the Rh–Rh pairs at 3.89 Å and none at 3.91 Å (0.9 μB on Rh and 0.2 to 0.5 μB on Pt)", "energy_meV_per_magnetic_atom": -2.7}, {"order": "parallel spins (1.0 μB on Rh and 0.4 μB on Pt)", "energy_meV_per_magnetic_atom": 0}]}, "ground_state": {"method": "r²SCAN", "program": "dft", "energy_above_hull_meV_per_atom": 4}, "notes_on_the_results": {"notes": ["By their coarse meshes of k-points, the list's energies can be several meV off.", "Spins are parallel out to 2.74 Å, and opposed in 1/5 of the Rh–Rh pairs at 3.88 Å and in all at 4.75 Å. The spins form alternating (001) layers, 3.9 to 5.9 Å apart.", "This is the lowest state found from 24 collinear starts. The list's distances and energies, per Rh, are from rougher runs with fewer k-points, on the structure relaxed from parallel spins. With the two compared states relaxed and with the full k-points, this state lies 8.0 meV per Rh below parallel spins. The list leaves out the state without moments, which lies at +15.3."]}}